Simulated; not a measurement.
{"material": "amorphous B₅₈H₃₃Si₉ at 1.526 g/cm³", "family": "covalent amorphous films", "design": {"base": "B", "second": "Si", "second_percent": 9, "third": "H", "third_percent": 33, "fourth": null, "fourth_percent": 0, "packing": 74}, "nominal_atomic_percent": {"B": 58.0, "H": 33.0, "Si": 9.0}, "method": "One cell of this glass, which learned potentials quenched from the melt and DFT then relaxed. One cell's values scatter about the glass's. Springs hindered gas molecules from forming while it was hot, and where there is Si they also hinder any O from bonding to C or H. The density is an input. So fast a quench leaves far more dangling bonds than a real film has, and the composition may really crystallise or unmix. VASP then calculated the cells in r²SCAN+rVV10 at one k-point, without spin. A cell counts as relaxed if no force is over 0.15 eV/Å. A learned potential proposes how the ions follow a strain or a field, and directions in which it slides are pinned. That can leave one cell's modulus a fifth too high. The moduli are Voigt's averages, an upper bound. Neighbours are counted within 0.4 Å of the sum of their covalent radii but not across four-membered rings, and their means are over the atoms other than hydrogen. The mean bond length averages each kind of bond's median, and leaves out bonds to hydrogen. The formation energy is from the elements' crystals and molecules, whose runs had their own cutoff and k-meshes, with no correction. The electrons' responses are plain r²SCAN's. The spectrum is of independent electrons on a finer mesh, with the empty bands raised by HSE06's shift. The index is at 633 nm, from ε∞ in a finite field, with that spectrum's dispersion. A defect's absorption can pull a cell's index below √ε∞.", "check_against_measurements": {"summary": "Against measurements on deposited films, at their measured densities, this method's mean error, and its root-mean-square error in a change, were: Young's modulus 15% high and 31% (9 cases, and 4 with no value); index 31% high and 76% (10 cases, and 7 with no value); dielectric constant κ 4% low and 23% (13 cases, and 1 with no value). Over amorphous materials of all sorts, they were 1% high and 2% for 50 bond lengths, and 1% high and 13% for 53 coordination numbers. The index did no better than predicting no change. No formation energy or thermal conductivity was compared.", "properties": {"Young's modulus": {"bar": "missed, with an error in a change of 31%, against a bar of 22% and 143% for predicting no change", "least_change_taken_as_resolved": "37%"}, "dielectric constant κ": {"bar": "missed, with an error in a change of 23%, against a bar of 15% and 40% for predicting no change", "least_change_taken_as_resolved": "27%"}, "mean bond length": {"bar": "missed, with an error in a change of 2.7% among films, against a bar of 2% and 22% for predicting no change", "least_change_taken_as_resolved": "4%"}, "mean coordination number": {"bar": "missed, with an error in a change of 13% (15% among films), against a bar of 10% and 69% for predicting no change", "least_change_taken_as_resolved": "17%"}}, "failed": {"refractive index": "an error in a change of 76%, against a bar of 3.5% and 18% for predicting no change"}}, "atoms_in_the_cell": {"B": 75, "H": 43, "Si": 12}, "density_g_per_cm3": 1.526, "youngs_modulus_gpa": 64.718, "mean_coordination": 5.724, "mean_bond_length_angstrom": 1.83, "formation_energy_ev_per_atom": 0.086, "pressure_gpa": -1.075, "refractive_index": 2.535, "bulk_modulus_gpa": 39.45, "shear_modulus_gpa": 26.381, "electronic_dielectric_constant": 6.083, "hse06_gap_between_levels_at_gamma_ev": 1.017, "failures": [], "structure_from_the_learned_potential": {"cubic_cell_side_angstrom": 10.903, "positions_angstrom": {"B": [[5.866, 7.172, 4.026], [7.358, 8.276, 0.365], [1.529, 1.247, 6.468], [0.208, 9.171, 8.597], [9.007, 8.346, 5.878], [7.213, 2.912, 10.217], [10.646, 1.65, 3.243], [0.548, 3.14, 3.653], [6.969, 1.421, 9.235], [1.65, 6.221, 9.273], [2.696, 1.123, 3.805], [5.978, 4.044, 0.212], [10.214, 0.705, 4.611], [6.151, 6.714, 7.069], [6.283, 5.858, 5.499], [10.74, 1.571, 6.151], [0.269, 7.274, 8.634], [6.276, 6.958, 10.856], [5.373, 6.752, 1.414], [4.668, 2.85, 8.152], [6.251, 8.92, 5.063], [2.248, 2.844, 4.007], [8.073, 5.658, 5.007], [1.404, 1.826, 2.823], [6.636, 2.598, 0.971], [4.61, 6.76, 2.919], [5.415, 1.312, 0.86], [5.344, 7.394, 5.663], [6.171, 8.436, 6.834], [10.264, 2.492, 4.746], [1.214, 8.408, 7.487], [0.549, 0.035, 5.604], [6.929, 1.188, 0.014], [8.186, 7.692, 1.884], [6.325, 2.908, 8.645], [3.225, 6.941, 8.818], [5.495, 1.321, 8.341], [3.919, 2.027, 10.877], [6.862, 8.991, 1.901], [7.909, 6.586, 0.547], [4.244, 3.901, 10.844], [5.129, 4.123, 9.326], [6.054, 5.596, 2.621], [10.584, 8.404, 10.03], [3.963, 1.515, 9.11], [7.818, 7.648, 7.253], [5.303, 0.652, 10.061], [9.015, 6.615, 6.128], [1.062, 0.238, 3.796], [7.552, 9.232, 6.254], [6.526, 5.517, 0.858], [8.744, 10.712, 4.188], [7.768, 5.785, 2.078], [3.335, 8.581, 9.351], [4.94, 2.939, 1.18], [7.582, 5.858, 6.692], [5.667, 8.402, 0.756], [2.319, 9.204, 10.553], [7.413, 6.487, 3.627], [5.462, 8.105, 2.45], [0.936, 8.386, 0.341], [2.387, 7.344, 10.546], [1.053, 2.9, 5.527], [0.501, 6.917, 10.359], [9.593, 0.414, 2.866], [2.88, 8.317, 7.733], [8.932, 7.19, 4.486], [2.745, 1.899, 5.392], [1.942, 9.637, 8.76], [2.225, 0.207, 5.201], [3.568, 3.16, 9.445], [8.08, 9.14, 4.587], [7.139, 8.192, 3.44], [0.73, 9.811, 10.151], [1.893, 6.85, 7.649]], "H": [[5.602, 4.893, 5.319], [1.621, 1.793, 1.662], [10.045, 1.633, 7.124], [7.388, 2.777, 1.88], [6.016, 6.905, 9.629], [4.156, 7.375, 5.666], [1.105, 3.884, 6.2], [3.546, 6.379, 3.256], [5.709, 4.546, 3.05], [7.054, 10.148, 2.009], [6.941, 3.331, 7.638], [7.89, 0.912, 8.671], [9.304, 8.043, 2.023], [5.182, 0.524, 1.719], [2.461, 3.487, 9.195], [3.01, 6.853, 0.524], [7.734, 0.391, 0.361], [10.216, 9.861, 7.973], [2.951, 3.768, 3.743], [0.965, 10.155, 3.141], [4.495, 3.138, 2.259], [5.584, 0.568, 7.416], [8.184, 7.793, 8.372], [0.312, 4.209, 3.172], [10.051, 6.149, 6.466], [3.542, 4.768, 0.352], [0.736, 8.472, 1.507], [3.031, 9.944, 0.434], [9.829, 10.465, 2.071], [8.279, 0.549, 3.169], [8.719, 5.481, 9.347], [9.445, 8.485, 10.276], [2.949, 1.537, 0.448], [9.908, 7.122, 3.82], [0.348, 10.874, 10.519], [1.577, 5.045, 9.342], [10.268, 6.721, 8.135], [7.835, 8.998, 10.47], [8.59, 4.932, 2.257], [5.531, 9.096, 7.593], [1.855, 6.128, 6.705], [3.662, 0.761, 3.218], [5.529, 9.811, 4.714]], "Si": [[3.147, 9.902, 6.565], [8.966, 3.871, 9.652], [7.716, 0.286, 5.814], [8.366, 4.132, 7.345], [8.596, 3.633, 5.065], [4.64, 9.609, 10.418], [9.678, 5.805, 10.753], [2.516, 0.577, 8.126], [10.762, 9.241, 6.365], [5.013, 6.004, 8.603], [4.511, 2.557, 6.179], [6.691, 2.28, 5.271]]}}, "structure_relaxed_by_dft": {"cubic_cell_side_angstrom": 10.903, "positions_angstrom": {"B": [[5.897, 7.125, 3.868], [7.486, 8.288, 0.287], [1.609, 1.037, 6.466], [0.11, 9.24, 9.263], [8.955, 8.378, 5.9], [7.236, 2.878, 10.165], [10.72, 1.637, 3.258], [0.625, 3.11, 3.755], [6.959, 1.462, 9.11], [1.668, 6.244, 9.508], [2.741, 1.07, 3.763], [5.888, 4.063, 0.075], [10.323, 0.609, 4.564], [6.011, 6.731, 6.897], [6.227, 5.875, 5.294], [10.817, 1.383, 6.158], [0.207, 7.362, 9.199], [6.354, 7.011, 10.654], [5.13, 6.899, 1.033], [4.604, 2.928, 8.097], [6.255, 8.877, 4.849], [2.334, 2.784, 4.092], [8.123, 5.685, 4.91], [1.488, 1.871, 2.826], [6.582, 2.623, 0.865], [4.544, 7.038, 2.763], [5.374, 1.316, 0.715], [5.24, 7.385, 5.452], [6.033, 8.457, 6.61], [10.356, 2.412, 4.821], [0.829, 8.462, 7.932], [0.622, 10.753, 5.54], [6.899, 1.196, 10.807], [8.162, 7.58, 1.899], [6.265, 2.996, 8.651], [3.146, 6.971, 8.759], [5.456, 1.412, 8.248], [3.85, 2.031, 10.776], [6.908, 8.979, 1.831], [7.934, 6.602, 0.421], [4.131, 3.905, 10.764], [4.976, 4.194, 9.242], [5.936, 5.758, 2.523], [10.875, 8.425, 10.833], [3.934, 1.529, 9.019], [7.667, 7.654, 7.163], [5.346, 0.677, 9.898], [8.945, 6.655, 6.151], [1.117, 0.214, 3.711], [7.468, 9.243, 6.177], [6.381, 5.577, 0.702], [8.838, 10.656, 4.114], [7.669, 5.754, 1.937], [3.363, 8.603, 9.324], [4.865, 2.908, 1.065], [7.465, 5.904, 6.565], [5.803, 8.476, 0.534], [2.636, 9.178, 10.71], [7.431, 6.46, 3.496], [5.288, 8.307, 2.14], [1.457, 8.319, 0.78], [2.717, 7.373, 10.582], [1.125, 2.752, 5.59], [0.76, 6.88, 10.803], [9.658, 0.452, 2.787], [2.597, 8.336, 7.784], [8.946, 7.27, 4.48], [2.792, 1.756, 5.4], [1.871, 9.671, 9.066], [2.331, 0.063, 5.126], [3.456, 3.137, 9.371], [8.148, 9.094, 4.517], [7.216, 8.182, 3.4], [0.996, 9.771, 10.724], [1.665, 6.891, 7.854]], "H": [[5.605, 4.866, 5.126], [1.709, 1.999, 1.671], [10.083, 1.394, 7.111], [7.285, 2.791, 1.815], [6.029, 6.934, 9.455], [4.047, 7.402, 5.465], [1.196, 3.69, 6.326], [3.506, 6.517, 3.003], [5.467, 4.733, 2.889], [7.16, 10.129, 1.931], [6.8, 3.393, 7.571], [7.883, 1.025, 8.488], [9.291, 7.871, 2.066], [5.154, 0.498, 1.553], [2.333, 3.416, 9.114], [3.698, 6.843, 0.403], [7.694, 0.396, 0.271], [10.046, 9.895, 8.973], [3.065, 3.704, 3.86], [1.028, 10.167, 3.004], [4.42, 3.098, 2.147], [5.541, 0.749, 7.229], [7.969, 7.801, 8.307], [0.402, 4.197, 3.309], [9.946, 6.193, 6.631], [3.428, 4.749, 0.315], [1.548, 8.286, 1.962], [3.433, 9.915, 0.476], [9.817, 10.548, 1.924], [8.346, 0.558, 3.184], [7.819, 5.18, 9.181], [9.833, 8.533, 0.443], [2.889, 1.514, 0.335], [9.955, 7.188, 3.861], [0.743, 10.83, 0.292], [1.539, 5.067, 9.532], [10.026, 6.73, 8.949], [8.061, 8.994, 10.429], [8.387, 4.793, 2.039], [5.278, 9.168, 7.26], [1.457, 6.173, 6.93], [3.718, 0.735, 3.17], [5.575, 9.782, 4.438]], "Si": [[3.236, 9.787, 6.517], [8.802, 4.074, 9.573], [7.787, 0.219, 5.686], [8.181, 4.233, 7.326], [8.659, 3.634, 4.979], [4.801, 9.644, 10.185], [9.793, 5.989, 10.649], [2.554, 0.416, 8.138], [10.699, 9.162, 6.423], [4.88, 6.026, 8.402], [4.529, 2.434, 6.184], [6.792, 2.318, 5.332]]}}, "run_times": ["melt and quenches on learned NEPs in LAMMPS, and an anneal on PET-MAD-S 1.6, 6 runs (127 to 132 atoms): 6,741 to 9,140 s each on 4 vCPUs (AMD EPYC).", "r²SCAN+rVV10 relaxation in VASP, 5 runs (127 to 132 atoms): 576 to 1,699 s each on 16 vCPUs (AMD EPYC, Intel Xeon).", "r²SCAN response to a field in VASP, 2 runs (127 to 130 atoms): 792 to 931 s each on 16 vCPUs (AMD EPYC).", "r²SCAN+rVV10 force constants in VASP, with no result: 570 s on 16 vCPUs (AMD EPYC).", "r²SCAN+rVV10 elastic constants in VASP, 5 runs (127 to 132 atoms): 668 to 1,396 s each on 16 vCPUs (AMD EPYC, Intel Xeon).", "HSE06 levels in VASP, 3 runs (127 to 132 atoms): 59 to 90 s each on 16 vCPUs (AMD EPYC).", "r²SCAN optical spectrum in VASP, 3 runs (127 to 132 atoms): 231 to 292 s each on 16 vCPUs (AMD EPYC).", "r²SCAN response to a field in VASP (again, by damped steps, as the Born charges had missed their sum rule) (130 atoms): 2,049 s on 16 vCPUs (AMD EPYC).", "r²SCAN+rVV10 force constants in VASP (130 atoms): 1,176 s on 16 vCPUs (Intel Xeon).", "r²SCAN response to a field in VASP, with no result: 66 s on 16 vCPUs (AMD EPYC)."]}